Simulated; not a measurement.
{"formula": "RbK2PbF8", "space_group": "P2/m", "property": "refractive index and optical absorption", "method": {"name": "r²SCAN by independent particles, moved to HSE06's gap, without excitons, local fields, phonons or spin–orbit coupling", "program": "dft", "known_error": "We have no test on magnets, and in our tests on 54 other crystals with direct gaps over 1.2 eV, it missed the refractive index measured below the gap by 3% on average."}, "notes": ["In a magnet one shift for all transitions is crude, and those within an ion's own shell, which colour many such crystals, are missing. If p, d or f levels of Pb form a band edge, spin–orbit coupling mixes them, which can brighten a weak or forbidden transition, though not one that parity forbids, and can shrink the spread between polarisations.", "The onsets share the error of HSE06's gap. We have no test on such magnets, and in our tests on 44 magnetic insulators of 3d metals HSE06 missed the measured gap by 0.7 eV on average.", "The remaining notes are on the crystal's structure and ground state.", "Where the moments lie on non-metals, the gap in r²SCAN can be far narrower than a hybrid functional's.", "r²SCAN can choose the wrong magnetic order, or give one to a crystal that really has none."], "caution": "Some of these results are doubtful; see the notes after them.", "values": {"refractive_index_at_long_wavelengths": 1.43, "electronic_permittivity": 2.06, "refractive_index_at_589_nm": 1.45, "refractive_index_at_589_nm_by_polarisation": {"along c": 1.4, "along b": 1.42, "along a": 1.52}, "birefringence_at_long_wavelengths": 0.101, "birefringence_at_589_nm": 0.12, "abbe_number": 39, "onset_of_direct_absorption_at_1_per_μm_eV": 4.58, "onset_above_band_gap_eV": 0.28, "onset_of_direct_absorption_at_10_per_μm_eV": 4.75, "direct_absorption_at_589_nm_per_μm": 0, "efficiency_of_an_ideal_solar_cell_0.5_μm_thick_by_direct_absorption_percent": 0.0}, "structure": {"cell": {"a": 5.31, "b": 8.14, "c": 5.444, "beta": 92.19}, "sites": [["Rb", "1a", 0, 0, 0], ["K", "2l", 0.5, 0.2648, 0.5], ["Pb", "1b", 0, 0.5, 0], ["F", "2m", 0.1858, 0, 0.4957], ["F", "2n", 0.2137, 0.5, 0.327], ["F", "4o", 0.2272, 0.31, 0.8805]], "relaxed_in": "r²SCAN", "starting_structure": "a calculated one from the Alexandria database"}, "ground_state": {"method": "r²SCAN", "program": "dft", "energy_above_hull_meV_per_atom": 44, "magnetic_order": "antiferromagnetic"}, "notes_on_the_results": {"notes": ["Every transition is moved up by 1.88 eV, which makes the least direct gap 4.31 eV, as in HSE06. That is also its band gap, to within 0.02 eV.", "The transition across r²SCAN's least direct gap is forbidden or nearly so: its Kane energy 2|p|²/m is under 0.01 eV. No transition at that point up to 3.0 eV higher has a mean Kane energy of 1 eV.", "Some polarisation reaches 1 per μm at 4.31 eV, but from 5.82 to 6.62 eV none does, and only at 6.70 eV do they all. The first polarisation lies along b and the last at 40° from a, 90° apart. In between, the strongest absorption falls back to 0.00 per μm, at 5.94 eV.", "Up to 11 eV, the mean ε₂, smoothed by 0.1 eV, has peaks of 0.42 at 4.8 eV, 2.6 at 5.4 eV, 1.1 at 7.5 eV and 3.7 at 9.1 eV.", "A weaker band lies below the main absorption, and the onset at 1 per μm may be either's."]}, "run_times": {"this_property": ["HSE06 single point with band energies (24 atoms, 16 k-points, bands at 5 k-points, spin-polarised): 86 s on 16 vCPUs (Intel Xeon).", "r²SCAN single point with independent-particle optics (24 atoms, 75 k-points, 188 bands, k·p interpolation between the k-points, spin-polarised): 39 s on 16 vCPUs (AMD EPYC).", "r²SCAN single point with independent-particle optics (24 atoms, 75 k-points, 1 k-point for the optics, 38 empty bands, spin-polarised): 45 s on 16 vCPUs (Intel Xeon).", "Together these used 45 vCPU-minutes."]}}